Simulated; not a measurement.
{"series": "Responses to fields and strains: GaN with n Ca on cation sites and n Sn on cation sites, in a cell of 48 formula units, stress-free", "what_changes": "the number n", "about": "These values are gathered from the members' own records, and the series may have further members that aren't given here. A pair of members is compared in the methods that have both. The methods disagree on it if two put it in opposite orders, each by more than any stated margin, and it's otherwise too close to tell if one is within that margin. Signs are counted likewise. A percentage is null where the mean size is within the margin. Agreement between methods doesn't show that they're right.", "quantities": [{"quantity": "the wurtzite phase's static permittivity along c", "methods_and_checks": ["DFT, for one domain at 0 K, from structures that the learned potential PET-MAD proposed. Each functional has its own relaxations. Against measurements, the static permittivity of stress-free cells in r²SCAN+rVV10 had errors of +0 to +1% (2 values) in GaN."], "members": [{"member": "n = 0 (Ga48N48)", "r²SCAN+rVV10": 10.54, "r²SCAN": 10.63, "PBEsol": 11.19, "LDA": 10.7, "HSE06": 10.28}, {"member": "n = 2 (Ga44Ca2Sn2N48)", "r²SCAN+rVV10": 10.99, "r²SCAN": 11.08, "PBEsol": 11.69, "LDA": 11.19, "HSE06": 10.66}, {"member": "n = 4 (Ga40Ca4Sn4N48)", "r²SCAN+rVV10": 11.8, "r²SCAN": 11.94, "PBEsol": 12.65, "LDA": 12.09, "HSE06": 11.5}, {"member": "n = 6 (Ga36Ca6Sn6N48)", "note": "Its own record lists a doubt. In PBEsol the wurtzite phase's gap is under 0.6 eV, where a functional's error in the gap can weigh heavily on the responses.", "r²SCAN+rVV10": 11.97, "r²SCAN": 12.04, "PBEsol": 12.95, "LDA": 12.4, "HSE06": 11.41}, {"member": "n = 8 (Ga32Ca8Sn8N48)", "note": "Its own record lists a doubt. In PBEsol and LDA the wurtzite phase's gap is under 0.6 eV, where a functional's error in the gap can weigh heavily on the responses.", "r²SCAN+rVV10": 12.66, "r²SCAN": 12.76, "PBEsol": 13.7, "LDA": 13.08, "HSE06": 11.99}, {"member": "n = 12 (Ga24Ca12Sn12N48)", "note": "Its own record lists a doubt. In r²SCAN+rVV10 and r²SCAN the wurtzite phase's gap is under 0.6 eV, where a functional's error in the gap can weigh heavily on the responses.", "r²SCAN+rVV10": 12.98, "r²SCAN": 13.06, "HSE06": 12.15}], "agreement": {"margin": 0.05, "all methods": {"on_each_member's_sign": {"agree": 6, "disagree": 0}, "on_each_pair's_order": {"agree": 14, "disagree": 1}}, "r²SCAN against r²SCAN+rVV10": {"on_each_member's_sign": {"agree": 6, "disagree": 0}, "on_each_pair's_order": {"agree": 15, "disagree": 0}, "mean_difference": 0.095, "mean_absolute_difference_as_percent_of_the_mean_size": 0.8, "mean_absolute_difference_in_changes_between_members_as_percent_of_their_mean_size": 2.4}, "HSE06 against r²SCAN+rVV10": {"on_each_member's_sign": {"agree": 6, "disagree": 0}, "on_each_pair's_order": {"agree": 14, "disagree": 1}, "mean_difference": -0.492, "mean_absolute_difference_as_percent_of_the_mean_size": 4.2, "mean_absolute_difference_in_changes_between_members_as_percent_of_their_mean_size": 24.1}, "PBEsol against r²SCAN+rVV10": {"on_each_member's_sign": {"agree": 5, "disagree": 0}, "on_each_pair's_order": {"agree": 10, "disagree": 0}, "mean_difference": 0.844, "mean_absolute_difference_as_percent_of_the_mean_size": 7.3, "mean_absolute_difference_in_changes_between_members_as_percent_of_their_mean_size": 20.3}, "LDA against r²SCAN+rVV10": {"on_each_member's_sign": {"agree": 5, "disagree": 0}, "on_each_pair's_order": {"agree": 10, "disagree": 0}, "mean_difference": 0.3, "mean_absolute_difference_as_percent_of_the_mean_size": 2.6, "mean_absolute_difference_in_changes_between_members_as_percent_of_their_mean_size": 14.6}}}, {"quantity": "the wurtzite phase's e33, in C/m²", "methods_and_checks": ["DFT, for one domain at 0 K, from structures that the learned potential PET-MAD proposed. Each functional has its own relaxations. This quantity wasn't checked against measurements in GaN."], "members": [{"member": "n = 0 (Ga48N48)", "r²SCAN+rVV10": 0.79, "r²SCAN": 0.73, "PBEsol": 0.75, "LDA": 0.81, "HSE06": 0.77}, {"member": "n = 2 (Ga44Ca2Sn2N48)", "r²SCAN+rVV10": 0.88, "r²SCAN": 0.82, "PBEsol": 0.84, "LDA": 0.9, "HSE06": 0.85}, {"member": "n = 4 (Ga40Ca4Sn4N48)", "r²SCAN+rVV10": 1.01, "r²SCAN": 0.96, "PBEsol": 0.99, "LDA": 1.05, "HSE06": 1.01}, {"member": "n = 6 (Ga36Ca6Sn6N48)", "note": "Its own record lists a doubt. In PBEsol the wurtzite phase's gap is under 0.6 eV, where a functional's error in the gap can weigh heavily on the responses.", "r²SCAN+rVV10": 1.09, "r²SCAN": 1.01, "PBEsol": 1.05, "LDA": 1.14, "HSE06": 1.01}, {"member": "n = 8 (Ga32Ca8Sn8N48)", "note": "Its own record lists a doubt. In PBEsol and LDA the wurtzite phase's gap is under 0.6 eV, where a functional's error in the gap can weigh heavily on the responses.", "r²SCAN+rVV10": 1.13, "r²SCAN": 1.05, "PBEsol": 1.09, "LDA": 1.17, "HSE06": 1.02}, {"member": "n = 12 (Ga24Ca12Sn12N48)", "note": "Its own record lists a doubt. In r²SCAN+rVV10 and r²SCAN the wurtzite phase's gap is under 0.6 eV, where a functional's error in the gap can weigh heavily on the responses.", "r²SCAN+rVV10": 1.27, "r²SCAN": 1.19, "HSE06": 1.19}], "agreement": {"margin": 0.015, "all methods": {"on_each_member's_sign": {"agree": 6, "disagree": 0}, "on_each_pair's_order": {"agree": 12, "disagree": 0, "too_close_to_tell": 3}}, "r²SCAN against r²SCAN+rVV10": {"on_each_member's_sign": {"agree": 6, "disagree": 0}, "on_each_pair's_order": {"agree": 15, "disagree": 0}, "mean_difference": -0.0683, "mean_absolute_difference_as_percent_of_the_mean_size": 6.6, "mean_absolute_difference_in_changes_between_members_as_percent_of_their_mean_size": 7.1}, "HSE06 against r²SCAN+rVV10": {"on_each_member's_sign": {"agree": 6, "disagree": 0}, "on_each_pair's_order": {"agree": 12, "disagree": 0, "too_close_to_tell": 3}, "mean_difference": -0.0533, "mean_absolute_difference_as_percent_of_the_mean_size": 5.2, "mean_absolute_difference_in_changes_between_members_as_percent_of_their_mean_size": 24.1}, "PBEsol against r²SCAN+rVV10": {"on_each_member's_sign": {"agree": 5, "disagree": 0}, "on_each_pair's_order": {"agree": 10, "disagree": 0}, "mean_difference": -0.036, "mean_absolute_difference_as_percent_of_the_mean_size": 3.7, "mean_absolute_difference_in_changes_between_members_as_percent_of_their_mean_size": 4.5}, "LDA against r²SCAN+rVV10": {"on_each_member's_sign": {"agree": 5, "disagree": 0}, "on_each_pair's_order": {"agree": 10, "disagree": 0}, "mean_difference": 0.034, "mean_absolute_difference_as_percent_of_the_mean_size": 3.5, "mean_absolute_difference_in_changes_between_members_as_percent_of_their_mean_size": 9.0}}}, {"quantity": "the wurtzite phase's d33 with its plane clamped, in pm/V", "methods_and_checks": ["DFT, for one domain at 0 K, from structures that the learned potential PET-MAD proposed. Each functional has its own relaxations. This quantity wasn't checked against measurements in GaN."], "members": [{"member": "n = 0 (Ga48N48)", "r²SCAN+rVV10": 1.96, "r²SCAN": 1.82, "PBEsol": 1.96, "LDA": 1.98, "HSE06": 1.92}, {"member": "n = 2 (Ga44Ca2Sn2N48)", "r²SCAN+rVV10": 2.45, "r²SCAN": 2.3, "PBEsol": 2.46, "LDA": 2.48, "HSE06": 2.38}, {"member": "n = 4 (Ga40Ca4Sn4N48)", "r²SCAN+rVV10": 3.18, "r²SCAN": 3.06, "PBEsol": 3.29, "LDA": 3.26, "HSE06": 3.2}, {"member": "n = 6 (Ga36Ca6Sn6N48)", "note": "Its own record lists a doubt. In PBEsol the wurtzite phase's gap is under 0.6 eV, where a functional's error in the gap can weigh heavily on the responses.", "r²SCAN+rVV10": 3.88, "r²SCAN": 3.62, "PBEsol": 3.96, "LDA": 4.03, "HSE06": 3.55}, {"member": "n = 8 (Ga32Ca8Sn8N48)", "note": "Its own record lists a doubt. In PBEsol and LDA the wurtzite phase's gap is under 0.6 eV, where a functional's error in the gap can weigh heavily on the responses.", "r²SCAN+rVV10": 4.44, "r²SCAN": 4.16, "PBEsol": 4.5, "LDA": 4.53, "HSE06": 3.95}, {"member": "n = 12 (Ga24Ca12Sn12N48)", "note": "Its own record lists a doubt. In r²SCAN+rVV10 and r²SCAN the wurtzite phase's gap is under 0.6 eV, where a functional's error in the gap can weigh heavily on the responses.", "r²SCAN+rVV10": 5.94, "r²SCAN": 5.63, "HSE06": 5.44}], "agreement": {"margin": 0.05, "all methods": {"on_each_member's_sign": {"agree": 6, "disagree": 0}, "on_each_pair's_order": {"agree": 15, "disagree": 0}}, "r²SCAN against r²SCAN+rVV10": {"on_each_member's_sign": {"agree": 6, "disagree": 0}, "on_each_pair's_order": {"agree": 15, "disagree": 0}, "mean_difference": -0.21, "mean_absolute_difference_as_percent_of_the_mean_size": 5.8, "mean_absolute_difference_in_changes_between_members_as_percent_of_their_mean_size": 5.6}, "HSE06 against r²SCAN+rVV10": {"on_each_member's_sign": {"agree": 6, "disagree": 0}, "on_each_pair's_order": {"agree": 15, "disagree": 0}, "mean_difference": -0.235, "mean_absolute_difference_as_percent_of_the_mean_size": 6.6, "mean_absolute_difference_in_changes_between_members_as_percent_of_their_mean_size": 15.8}, "PBEsol against r²SCAN+rVV10": {"on_each_member's_sign": {"agree": 5, "disagree": 0}, "on_each_pair's_order": {"agree": 10, "disagree": 0}, "mean_difference": 0.052, "mean_absolute_difference_as_percent_of_the_mean_size": 1.6, "mean_absolute_difference_in_changes_between_members_as_percent_of_their_mean_size": 4.5}, "LDA against r²SCAN+rVV10": {"on_each_member's_sign": {"agree": 5, "disagree": 0}, "on_each_pair's_order": {"agree": 10, "disagree": 0}, "mean_difference": 0.074, "mean_absolute_difference_as_percent_of_the_mean_size": 2.3, "mean_absolute_difference_in_changes_between_members_as_percent_of_their_mean_size": 5.0}}}, {"quantity": "the wurtzite phase's thickness coupling kt², in %", "methods_and_checks": ["DFT, for one domain at 0 K, from structures that the learned potential PET-MAD proposed. Each functional has its own relaxations. This quantity wasn't checked against measurements in GaN."], "members": [{"member": "n = 0 (Ga48N48)", "r²SCAN+rVV10": 1.6, "r²SCAN": 1.4, "PBEsol": 1.5, "LDA": 1.7, "HSE06": 1.6}, {"member": "n = 2 (Ga44Ca2Sn2N48)", "r²SCAN+rVV10": 2.2, "r²SCAN": 1.9, "PBEsol": 2.0, "LDA": 2.2, "HSE06": 2.1}, {"member": "n = 4 (Ga40Ca4Sn4N48)", "r²SCAN+rVV10": 3.0, "r²SCAN": 2.7, "PBEsol": 2.8, "LDA": 3.1, "HSE06": 3.1}, {"member": "n = 6 (Ga36Ca6Sn6N48)", "note": "Its own record lists a doubt. In PBEsol the wurtzite phase's gap is under 0.6 eV, where a functional's error in the gap can weigh heavily on the responses.", "r²SCAN+rVV10": 3.8, "r²SCAN": 3.3, "PBEsol": 3.5, "LDA": 4.0, "HSE06": 3.4}, {"member": "n = 8 (Ga32Ca8Sn8N48)", "note": "Its own record lists a doubt. In PBEsol and LDA the wurtzite phase's gap is under 0.6 eV, where a functional's error in the gap can weigh heavily on the responses.", "r²SCAN+rVV10": 4.3, "r²SCAN": 3.7, "PBEsol": 3.9, "LDA": 4.4, "HSE06": 3.6}, {"member": "n = 12 (Ga24Ca12Sn12N48)", "note": "Its own record lists a doubt. In r²SCAN+rVV10 and r²SCAN the wurtzite phase's gap is under 0.6 eV, where a functional's error in the gap can weigh heavily on the responses.", "r²SCAN+rVV10": 6.1, "r²SCAN": 5.5, "HSE06": 5.7}], "agreement": {"margin": 0.15, "all methods": {"on_each_member's_sign": {"agree": 6, "disagree": 0}, "on_each_pair's_order": {"agree": 15, "disagree": 0}}, "r²SCAN against r²SCAN+rVV10": {"on_each_member's_sign": {"agree": 6, "disagree": 0}, "on_each_pair's_order": {"agree": 15, "disagree": 0}, "mean_difference": -0.417, "mean_absolute_difference_as_percent_of_the_mean_size": 11.9, "mean_absolute_difference_in_changes_between_members_as_percent_of_their_mean_size": 10.5}, "HSE06 against r²SCAN+rVV10": {"on_each_member's_sign": {"agree": 6, "disagree": 0}, "on_each_pair's_order": {"agree": 15, "disagree": 0}, "mean_difference": -0.25, "mean_absolute_difference_as_percent_of_the_mean_size": 8.1, "mean_absolute_difference_in_changes_between_members_as_percent_of_their_mean_size": 18.6}, "PBEsol against r²SCAN+rVV10": {"on_each_member's_sign": {"agree": 5, "disagree": 0}, "on_each_pair's_order": {"agree": 10, "disagree": 0}, "mean_difference": -0.24, "mean_absolute_difference_as_percent_of_the_mean_size": 8.1, "mean_absolute_difference_in_changes_between_members_as_percent_of_their_mean_size": 10.0}, "LDA against r²SCAN+rVV10": {"on_each_member's_sign": {"agree": 5, "disagree": 0}, "on_each_pair's_order": {"agree": 10, "disagree": 0}, "mean_difference": 0.1, "mean_absolute_difference_as_percent_of_the_mean_size": 3.4, "mean_absolute_difference_in_changes_between_members_as_percent_of_their_mean_size": 5.7}}}, {"quantity": "the wurtzite phase's C33, in GPa", "methods_and_checks": ["DFT, for one domain at 0 K, from structures that the learned potential PET-MAD proposed. Each functional has its own relaxations. Against measurements, the stiffness of stress-free cells in r²SCAN+rVV10 had errors of −2 to +5% (5 values) in GaN."], "members": [{"member": "n = 0 (Ga48N48)", "r²SCAN+rVV10": 404.0, "r²SCAN": 399.0, "PBEsol": 382.0, "LDA": 409.0, "HSE06": 401.0}, {"member": "n = 2 (Ga44Ca2Sn2N48)", "r²SCAN+rVV10": 360.0, "r²SCAN": 356.0, "PBEsol": 340.0, "LDA": 364.0, "HSE06": 359.0}, {"member": "n = 4 (Ga40Ca4Sn4N48)", "r²SCAN+rVV10": 318.0, "r²SCAN": 314.0, "PBEsol": 300.0, "LDA": 321.0, "HSE06": 317.0}, {"member": "n = 6 (Ga36Ca6Sn6N48)", "note": "Its own record lists a doubt. In PBEsol the wurtzite phase's gap is under 0.6 eV, where a functional's error in the gap can weigh heavily on the responses.", "r²SCAN+rVV10": 281.0, "r²SCAN": 278.0, "PBEsol": 266.0, "LDA": 284.0, "HSE06": 284.0}, {"member": "n = 8 (Ga32Ca8Sn8N48)", "note": "Its own record lists a doubt. In PBEsol and LDA the wurtzite phase's gap is under 0.6 eV, where a functional's error in the gap can weigh heavily on the responses.", "r²SCAN+rVV10": 255.0, "r²SCAN": 252.0, "PBEsol": 241.0, "LDA": 258.0, "HSE06": 257.0}, {"member": "n = 12 (Ga24Ca12Sn12N48)", "note": "Its own record lists a doubt. In r²SCAN+rVV10 and r²SCAN the wurtzite phase's gap is under 0.6 eV, where a functional's error in the gap can weigh heavily on the responses.", "r²SCAN+rVV10": 213.0, "r²SCAN": 212.0, "HSE06": 218.0}], "agreement": {"margin": 1.5, "all methods": {"on_each_member's_sign": {"agree": 6, "disagree": 0}, "on_each_pair's_order": {"agree": 15, "disagree": 0}}, "r²SCAN against r²SCAN+rVV10": {"on_each_member's_sign": {"agree": 6, "disagree": 0}, "on_each_pair's_order": {"agree": 15, "disagree": 0}, "mean_difference": -3.33, "mean_absolute_difference_as_percent_of_the_mean_size": 1.1, "mean_absolute_difference_in_changes_between_members_as_percent_of_their_mean_size": 1.8}, "HSE06 against r²SCAN+rVV10": {"on_each_member's_sign": {"agree": 6, "disagree": 0}, "on_each_pair's_order": {"agree": 15, "disagree": 0}, "mean_difference": 0.833, "mean_absolute_difference_as_percent_of_the_mean_size": 0.8, "mean_absolute_difference_in_changes_between_members_as_percent_of_their_mean_size": 4.2}, "PBEsol against r²SCAN+rVV10": {"on_each_member's_sign": {"agree": 5, "disagree": 0}, "on_each_pair's_order": {"agree": 10, "disagree": 0}, "mean_difference": -17.8, "mean_absolute_difference_as_percent_of_the_mean_size": 5.5, "mean_absolute_difference_in_changes_between_members_as_percent_of_their_mean_size": 5.6}, "LDA against r²SCAN+rVV10": {"on_each_member's_sign": {"agree": 5, "disagree": 0}, "on_each_pair's_order": {"agree": 10, "disagree": 0}, "mean_difference": 3.6, "mean_absolute_difference_as_percent_of_the_mean_size": 1.1, "mean_absolute_difference_in_changes_between_members_as_percent_of_their_mean_size": 1.3}}}]}